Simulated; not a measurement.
{"formula": "La2AuGa3Al4", "space_group": "P-4m2", "property": "optical response and colour of a metal", "method": {"name": "r²SCAN", "program": "dft", "known_error": "In our tests on 21 metals, its reflectance near 633 nm missed the measured one by 4 percentage points in the median, but by 19 to 28 in copper, TiN and AuAl₂, and in an earlier test by 38 in VN."}, "notes": ["The spectrum is that of independent particles, without local fields or spin–orbit coupling. The free electrons' damping isn't calculated, but taken as 0.1 eV. The transitions between bands are smeared by 0.1 eV, and their lifetimes, which would smooth peaks and dips, are left out.", "A reflectance is a flat surface's at normal incidence, and the colour is that of its mirror reflection in daylight. They and ε are means over polarisations. The film is free-standing and has that mean ε, and the sunlight is AM1.5G. The sphere is far smaller than the wavelength, and a value for a range is a mean over photon energy. The dip is the lowest clear local minimum from 390 to 750 nm, and its place is only rough.", "r²SCAN misplaces the f levels of La, so the transitions from or to them are unreliable.", "The lowest plasmon is taken as the first energy at which ε₁ rises through zero with an ε₂ under 2, or under 5 if that zero is sharp. The strongest peak of energy loss can lie far higher. Over 8 eV ε₁ often grazes zero, so the plasmon can be many eV wide, and another zero could have counted. Its energy hasn't been tested against measurement."], "structure": {"cell": {"a": 4.372, "c": 10.693}, "sites": [["La", "2g", 0, 0.5, 0.2479], ["Au", "1a", 0, 0, 0], ["Ga", "1b", 0.5, 0.5, 0], ["Ga", "2g", 0, 0.5, 0.6363], ["Al", "1c", 0.5, 0.5, 0.5], ["Al", "1d", 0, 0, 0.5], ["Al", "2g", 0, 0.5, 0.8725]], "relaxed_in": "r²SCAN", "starting_structure": "a calculated one from the Alexandria database"}, "values": {"unscreened_plasma_energy_of_free_electrons_eV": 2.85, "least_unscreened_plasma_energy_over_polarisations_eV": 1.61, "polarisation_of_plasmon_and_onset": "across c", "lowest_plasmon_eV": 13.35, "interband_onset_eV": null, "reflectance_percent": {"450 nm": 57, "550 nm": 60, "633 nm": 61, "650 nm": 61}, "permittivity_at_633_nm": {"ε1": -1.9, "ε2": 29}, "dip_in_reflectance": {"wavelength_nm": 460, "reflectance_percent": 57}, "interband_ε2": {"0.5 eV": 71, "0.75 eV": 55, "1 eV": 50, "1.25 eV": 41, "1.5 eV": 33, "2 eV": 28, "3 eV": 20, "5 eV": 7.1}, "plasmonic_quality_−ε1/ε2_at_633_nm": 0.06, "colour_CIELAB": {"L*": 82, "a*": 0, "b*": 2, "C*": 2}, "sunlight_absorbed_by_an_opaque_piece_percent": 38, "daylight_through_a_10_nm_film_percent": 17, "width_of_hyperbolic_range_eV": 0.0, "absorption_of_a_small_sphere_in_water_um2_per_um3": {"400 to 700 nm": 12, "700 to 1350 nm": 3.8}, "mean_interband_ε2_from_800_to_2500_nm": 48}, "ground_state": {"method": "r²SCAN", "program": "dft", "energy_above_hull_meV_per_atom": 41, "magnetic_order": "none"}, "notes_on_the_results": {"notes": ["The free electrons' plasma energy is 2.85 eV (3.3 across c and 1.6 along c). The plasmon is given for light polarised across c, where the crystal conducts best. That polarisation's ε₁ first rises through zero at 1.51 eV, but with an ε₂ of 31 that is too damped to count as a plasmon. The lowest zero that is sharp, or has little loss, is the plasmon at 13.35 eV.", "For light polarised across c, the ε₂ of the transitions between bands is already over 1 at 0.3 eV, the lowest energy that is looked at, so no onset is given. A clear window, in which it stays under 1 just above the plasmon, is looked for only where the plasmon lies under 5 eV.", "The absorption of a small sphere of it in water has no strong, clear peak between 0.5 and 5 eV, but rises to 72 μm² per μm³ by 5 eV. The sphere's plasmon needs ε₁ near −3.5 and a small ε₂.", "From 0.3 eV, the lowest energy that is looked at, to 1.50 eV, ε₁ is negative for one polarisation and positive for another, and that is the widest of several such stretches. But to count as hyperbolic it has to be larger in size than ε₂ in both, and no such range is 0.05 eV wide. Within that stretch it comes nearest at 0.30 eV, where ε is −53 + 144i across c and 44 + 46i along c."]}, "run_times": {"this_property": ["r²SCAN single point with independent-particle optics (10 atoms, 294 k-points, 147-point k-mesh for the optics, 131 bands, k·p interpolation between the k-points): 70 s on 4 vCPUs (AMD EPYC)."]}}